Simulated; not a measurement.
{"formula": "Mg3Pd5", "space_group": "Pbam", "property": "Bader charges", "method": {"name": "r²SCAN, with Bader's analysis of the density", "program": "our DFT code", "known_error": "In our tests on over 100 crystals, our DFT code's and VASP's mean charges of an element differed by 0.01 e in the median, and by about 0.3 e at most, in perchlorates, where our DFT code's match a calculation with all the electrons."}, "notes": ["Sites are numbered by element in the order of the structure's list, and are given only where an element's atoms differ by 0.05 e or more.", "A Bader charge is not an oxidation state: in a salt it's usually smaller, and in an alloy it also counts how the atoms share the space.", "Our own script averages the atoms' charges, and gives any maximum of the density on a bond between two like atoms of a non-metal or metalloid to those atoms.", "Electrons between the atoms, as in an electride, count as an atom's unless the density has a maximum there."], "structure": {"cell": {"a": 5.453, "b": 10.662, "c": 4.226}, "sites": [["Mg", "2a", 0, 0, 0], ["Mg", "4h", 0.1679, 0.3626, 0.5], ["Pd", "2c", 0, 0.5, 0], ["Pd", "4g", 0.0995, 0.756, 0], ["Pd", "4h", 0.1802, 0.1118, 0.5]], "relaxed_in": "r²SCAN", "starting_structure": "a calculated one from the Materials Project"}, "values": {"mean_charges_e": {"Mg": 1.59, "Pd": -0.96}, "charges_of_unlike_sites_e": {"Pd1": -1.0, "Pd2": -0.8, "Pd3": -1.09}, "mean_basin_volumes_Å3": {"Mg": 5.4, "Pd": 21.3}}, "ground_state": {"method": "r²SCAN", "program": "our DFT code", "energy_above_hull_meV_per_atom": 0, "magnetic_order": "none"}, "run_times": {"this_property": ["Our DFT code, r²SCAN single point with Bader charges (16 atoms, 378 k-points): 10 s on 16 vCPUs (AMD EPYC)."]}}